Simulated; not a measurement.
{"formula": "MgZnTeSe", "space_group": "R3m", "property": "a calculation that gave no result", "of": {"calculation": "a switching path"}, "method": {"name": "a switching path, for the crystal as relaxed in r²SCAN+rVV10", "program": "The DFT code for the ground state"}, "notes": ["The remaining notes are on the crystal's structure and ground state.", "The gap in r²SCAN+rVV10 is typically 20 to 30% too narrow, by our tests.", "With spin–orbit coupling a gap in r²SCAN+rVV10 is usually too narrow, so it needn't be nearer the real one than the gap without."], "structure": {"cell": {"a": 4.263, "c": 20.817}, "sites": [["Mg", "3a", 0, 0, 0], ["Zn", "3a", 0, 0, 0.4881], ["Te", "3a", 0, 0, 0.8654], ["Se", "3a", 0, 0, 0.37]], "relaxed_in": "r²SCAN+rVV10", "starting_structure": "a calculated one, made by putting other elements into a structure from the Materials Project or the Crystallography Open Database and relaxing it with the learned potential PET-OMat"}, "ground_state": {"method": "r²SCAN+rVV10", "program": "dft", "energy_above_hull_meV_per_atom": 38, "magnetic_order": "none"}, "notes_on_the_results": {"notes": ["The polarisation would be the change from a reference, a non-polar structure halfway to the reversed crystal, and each one that DFT was given couldn't be relaxed, or changed too far as it relaxed. The search found only far references, which take a large shear, or a shift of over 1.2 Å for some atom or 0.56 Å as a root mean square. A real crystal may well not switch by so long a route."]}, "run_times": {"this_calculation": ["r²SCAN+rVV10 relaxation, 2 runs (4 atoms): 21 s (81 k-points, 13 steps) and 28 s (400 k-points, 5 steps) on 4 vCPUs.", "r²SCAN+rVV10 relaxation (4 atoms, 2,304 k-points, 5 steps): 14 s on 16 vCPUs (AMD EPYC).", "Together these used 7.0 vCPU-minutes."]}}